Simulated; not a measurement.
{"formula": "Cr2B", "space_group": "Pnma", "property": "altermagnetism and spin splitting", "method": {"name": "r²SCAN", "program": "dft", "known_error": "Its classing of a given order agreed with a second analysis for all 137 antiferromagnets in our tests, so it is as sure as the calculated order and structure."}, "notes": ["The remaining notes are on the crystal's structure and ground state.", "r²SCAN puts the magnetic metals Cr, Fe and Co too low in energy beside many of their compounds, so one that has been made can seem unstable, most of all where that element is among its competing phases.", "r²SCAN can give a metal moments that are too large, or that the real one lacks, and can choose the wrong order."], "structure": {"cell": {"a": 5.698, "b": 2.885, "c": 6.949}, "sites": [["Cr", "4c", 0.029, 0.25, 0.1692], ["Cr", "4c", 0.1426, 0.25, 0.5591], ["B", "4c", 0.2595, 0.25, 0.855]], "relaxed_in": "r²SCAN", "starting_structure": "a calculated one from the Alexandria database"}, "values": {"is_altermagnet": false, "largest_spin_moment_within_a_sphere_μB": 1.07}, "ground_state": {"method": "r²SCAN", "program": "dft", "energy_above_hull_meV_per_atom": 135, "magnetic_order": "antiferromagnetic"}, "notes_on_the_results": {"notes": ["In the calculated order, spins are opposed in all of the Cr2–Cr2 pairs at 2.32 Å and in all of the Cr1–Cr2 pairs at 2.48 Å. An element's sites are numbered as they come in the structure. The real crystal's pattern can be another.", "It isn't an altermagnet, since an inversion takes one spin's atoms to the other's, which makes the two spins' bands the same at every k-point. None of the orders that were searched is one.", "The remaining notes are on the crystal's structure and ground state.", "Another structure of this formula, one from the Materials Project in space group Fddd, lies 76 meV per atom below the crystal."]}}